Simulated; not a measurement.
{"formula": "Sr4FeRh2O9", "space_group": "P321", "property": "electric field gradients and quadrupole couplings", "method": {"name": "r²SCAN+U (U = 2.5 eV on Fe)", "program": "dft", "known_error": "In our tests on 74 crystals, none a known magnet or with a U, 83 quadrupole couplings lay typically 10% from the measured ones, but small ones can be far off, and in four salts with nearly degenerate d orbitals Fe's Mössbauer splittings were mostly 1.6 to 3 times too large."}, "notes": ["The gradients are for atoms at rest. Vzz is the tensor's principal value of largest size. A coupling is the size of eQVzz/h, for the isotope's tabulated quadrupole moment Q (Stone, IAEA, INDC(NDS)-0833, 2021). A site's number counts its element's sites in the structure's order.", "The gradients are those of the magnetic state, whose order, uneven filling of the orbitals or slight distortion can give a site a gradient or an asymmetry that the structure's symmetry forbids. Where it makes a site's atoms differ, the largest is given. An NQR line leaves out the hyperfine field of that order, which would split it.", "The remaining notes are on the crystal's structure and ground state.", "r²SCAN+U can choose the wrong magnetic order, or give one to a crystal that really has none."], "caution": "Some of these results are doubtful; see the notes after them.", "values": {"sites": {"Sr1": {"Vzz_1e21_V_per_m2": 4.16, "asymmetry": 0.41, "isotope": "87Sr", "quadrupole_coupling_size_MHz": 30.7, "highest_NQR_line_MHz": 5.04}, "Sr2": {"Vzz_1e21_V_per_m2": -5.43, "asymmetry": 0.31, "isotope": "87Sr", "quadrupole_coupling_size_MHz": 40.1, "highest_NQR_line_MHz": 6.62}, "Sr3": {"Vzz_1e21_V_per_m2": 4.73, "asymmetry": 0.66, "isotope": "87Sr", "quadrupole_coupling_size_MHz": 34.9, "highest_NQR_line_MHz": 5.6}, "Fe1": {"Vzz_1e21_V_per_m2": -6.05, "asymmetry": 0.0}, "Fe2": {"Vzz_1e21_V_per_m2": -6.1, "asymmetry": 0.0}, "Rh1": {"Vzz_1e21_V_per_m2": 14.1, "asymmetry": 0.0}, "Rh2": {"Vzz_1e21_V_per_m2": 14.7, "asymmetry": 0.0}, "Rh3": {"Vzz_1e21_V_per_m2": 11.9, "asymmetry": 0.0}, "O1": {"Vzz_1e21_V_per_m2": -9.37, "asymmetry": 0.15, "Vzz_axis": "at right angles to c", "isotope": "17O", "quadrupole_coupling_size_MHz": 5.8, "highest_NQR_line_MHz": 1.73}, "O2": {"Vzz_1e21_V_per_m2": 7.03, "asymmetry": 0.87, "Vzz_axis": "towards a neighbouring Rh", "isotope": "17O", "quadrupole_coupling_size_MHz": 4.35, "highest_NQR_line_MHz": 1.18}, "O3": {"Vzz_1e21_V_per_m2": -9.16, "asymmetry": 0.12, "Vzz_axis": "at right angles to c", "isotope": "17O", "quadrupole_coupling_size_MHz": 5.67, "highest_NQR_line_MHz": 1.7}, "O4": {"Vzz_1e21_V_per_m2": 7.7, "asymmetry": 0.79, "Vzz_axis": "towards a neighbouring Rh", "isotope": "17O", "quadrupole_coupling_size_MHz": 4.77, "highest_NQR_line_MHz": 1.31}, "O5": {"Vzz_1e21_V_per_m2": 7.95, "asymmetry": 0.7, "Vzz_axis": "towards a neighbouring Rh", "isotope": "17O", "quadrupole_coupling_size_MHz": 4.92, "highest_NQR_line_MHz": 1.37}}}, "structure": {"cell": {"a": 9.639, "c": 8.008}, "sites": [["Sr", "3e", 0.3648, 0, 0], ["Sr", "3f", 0.3262, 0, 0.5], ["Sr", "6g", 0.0277, 0.6961, 0.7547], ["Fe", "1a", 0, 0, 0], ["Fe", "2d", "1/3", "2/3", 0.2357], ["Rh", "2c", 0, 0, 0.3389], ["Rh", "2d", "1/3", "2/3", 0.5719], ["Rh", "2d", "1/3", "2/3", 0.8945], ["O", "3f", 0.8366, 0, 0.5], ["O", "6g", 0.0064, 0.1612, 0.1771], ["O", "6g", 0.1563, 0.5099, 0.7346], ["O", "6g", 0.1826, 0.6834, 0.0545], ["O", "6g", 0.1905, 0.6887, 0.4103]], "relaxed_in": "r²SCAN+U (U = 2.5 eV on Fe)", "starting_structure": "a calculated one from the Materials Project"}, "ground_state": {"method": "r²SCAN+U", "program": "dft", "energy_above_hull_meV_per_atom": 0, "magnetic_order": "ferrimagnetic", "kind_of_order_is_decided_in_this_method": false}, "notes_on_the_results": {"notes": ["By Löwdin's projections, O1's p orbital along the axis of Vzz holds 1.80 electrons, and the two across it 1.57 each on average; O3's p orbital along the axis of Vzz holds 1.79 electrons, and the two across it 1.58 each on average; O5's p orbital along the axis of Vzz holds 1.51 electrons, and the two across it 1.73 each on average. These counts move charge from anions to cations, so they compare only between sites with like neighbours, and to about 0.03 electron. In our tests such counts followed large changes of a gradient, but not always those of about 10%.", "Where the asymmetry is near 1, Vzz's sign and axis say little.", "The remaining notes are on the crystal's structure and ground state.", "The magnetic order is undecided, since the lowest states are too close to rank with confidence.", "The electrons with a U may settle in several states, and this is the lowest that a search found in this cell.", "The crystal has moments on Rh, which has no U, and in our tests on such compounds the gap in r²SCAN+U was typically a third of HSE06's.", "The ground state leaves out spin–orbit coupling, which is strong on Rh, and can change or remove the moments, and with them the order and any gap."]}, "run_times": {"this_property": ["r²SCAN+U single point with electric field gradients (48 atoms, 72 k-points, spin-polarised): 2.7 min on 16 vCPUs (AMD EPYC).", "r²SCAN+U single point (48 atoms, 72 k-points, spin-polarised): 3.1 min on 16 vCPUs (AMD EPYC).", "Together these used 94 vCPU-minutes."]}}